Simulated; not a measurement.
{"formula": "Ti2PdSn", "space_group": "I4/mmm", "property": "Bader charges", "method": {"name": "r²SCAN, with Bader's analysis of the density", "program": "our DFT code", "known_error": "In our tests on over 100 crystals, our DFT code's and VASP's mean charges of an element differed by 0.01 e in the median, and by about 0.3 e at most, in perchlorates, where our DFT code's match a calculation with all the electrons."}, "notes": ["A Bader charge is not an oxidation state: in a salt it's usually smaller, and in an alloy it also counts how the atoms share the space.", "Our own script averages the atoms' charges, and gives any maximum of the density on a bond between two like atoms of a non-metal or metalloid to those atoms.", "Electrons between the atoms, as in an electride, count as an atom's unless the density has a maximum there.", "The values leave out spin–orbit coupling.", "The remaining notes are on the crystal's structure and ground state.", "r²SCAN can give a metal moments that are too large, or that the real one lacks, and can choose the wrong order."], "values": {"mean_charges_e": {"Ti": 1.08, "Pd": -1.46, "Sn": -0.7}, "mean_basin_volumes_Å3": {"Ti": 12.1, "Pd": 22.1, "Sn": 22.7}}, "structure": {"cell": {"a": 4.029, "c": 8.501}, "sites": [["Ti", "4d", 0, 0.5, 0.25], ["Pd", "2a", 0, 0, 0], ["Sn", "2b", 0, 0, 0.5]], "relaxed_in": "r²SCAN", "starting_structure": "a calculated one from the Alexandria database"}, "ground_state": {"method": "r²SCAN", "program": "our DFT code", "energy_above_hull_meV_per_atom": 5, "magnetic_order": "ferromagnetic"}, "run_times": {"this_property": ["Our DFT code, r²SCAN single point with Bader charges (4 atoms, 3,456 k-points, spin-polarised): 89 s on 4 vCPUs (AMD EPYC)."]}}